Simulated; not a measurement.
{"film": "amorphous In–Ga–Zn oxide (In:Ga:Zn = 2:2:1)", "defect": "one added H", "method": "Plane-wave PAW DFT in VASP 6.6.1, with the potentials In_d, Ga_d_GW, Zn, O and H, at 450 eV, in a periodic amorphous cell of about 72 metal atoms, made self-consistent at the one k-point (¼, ¼, ¼). Each run begins with a rough one in PBEsol, which in a charged cell gives a BRMIX warning, as it starts from neutral atoms. Every run is a single point at a structure that r²SCAN relaxed in our DFT code, in a cell that a learned potential had quenched. A defect's structure is a minimum from a search about one site. It needn't be the lowest there, nor its charge the stable one. The cell has one defect for about 100 O, and a uniform background cancels any charge. Its O are matched to the perfect film's by the least movement, which also names any vacant site, and a distance from the defect is from the nearest of that site and its H. r²SCAN and LAK are meta-GGAs, and HSE06 is a screened hybrid. A shift is a core electron's binding energy, as XPS sees it, less its element's mean in the perfect cell. An initial-state shift has no hole, and is that of the depth of r²SCAN's 1s level, for the metals too. A shift with the hole comes from the cost in total energy of taking an electron from one atom's O 1s, In 3d, Ga 2p or Zn 2p shell and out of the cell, while the valence electrons relax, without spin, and the atoms and the other core electrons are held. That cost less the 1s level's depth is set against its mean over eight O, or two atoms of that metal, drawn at random from the perfect cell, and the difference is added to the initial-state shift. A defect's cell is aligned with the perfect one on the levels of the half of the atoms that lie furthest from the defect. The atoms described are any hydroxyl's O, the nearest metal to any H on metal and, where electrons are trapped, the nearby metal or pair of metals whose spheres gain most s electrons in r²SCAN. Beside an H, those must also match the metals that hold the electrons in our DFT code. If that leaves no O or no metal, the most changed one is added, which is that within 4 Å whose 1s level the defect moves most, up or down. In, Ga and Zn count as bonded to O within 2.65, 2.35 and 2.5 Å, and to H within 2.45, 2.2 and 2.25, and H to O within 1.3.", "film's_making": "The film is modelled by 8 cubic, periodic and stoichiometric cells of 168 atoms, with no surface and no hydrogen of their own. A learned potential cooled each from a melt, at 10 K/ps from 1,900 to 700 K, at no pressure. r²SCAN relaxed the cells to zero pressure, though a cube keeps a shear stress of about 1 GPa, and aged them: it put a vacancy (neutral, and +2) or a proton at each O, or a hydride beside each metal atom, relaxed, undid that and relaxed again, and kept any form that was over 0.04 eV lower with no O–O or metal–metal bond. A wider search can still find lower ones. A sputtered or ALD film isn't made so, and its structure may differ.", "known_errors": "An initial-state shift can have the wrong sign beside a defect: in our first 450 or so defects, r²SCAN's hole added 0.4 to 1.0 eV at a hydroxyl, and took 0.3 to 1.0 eV from a metal with trapped electrons, 0.2 ± 0.1 from a hydride's metal and 0.1 ± 0.2 from an O beside a vacancy. Beside a charged defect that was alone, with no free carriers, the shifts would be roughly 0.2 eV higher for each positive charge and lower for each negative one, which can be 100% of them, and that isn't added. The few drawn atoms leave the zero of the shifts with a hole unsure by about 0.04 eV, or 8% of a shift of 0.5 eV. In five defects' cells, a cutoff of 600 eV or four k-points moved r²SCAN's shifts by at most 0.01 eV, or 2% of their mean size. Between gases, such shifts were within about 5% of those of PySCF with all electrons, though each metal had only two or three gases. No larger cell was tried, and no second code has repeated a film.", "lab_check": "Against hydroxyls' measured O 1s shifts in eight crystalline hydroxides and oxyhydroxides, r²SCAN's were 14% (0.16 eV) off on average, mostly too small, which passes our bar of 25%. LAK's and HSE06's were 12% off. In amorphous InGaZnO₄, ZnGa₂O₄ and ZnAl₂O₄, seven separations of O 1s from a metal's line, less the same in that metal's own oxide, were 92% (0.23 eV) off in r²SCAN, which misses that bar, though the sources themselves scatter by 0.1 to 0.3 eV. The shifts of metal–metal bonds in GaSe and InSe had the right sign and were 33% too small, but are too few for a test. No shift at a vacancy or a hydride was checked.", "series": "XPS shifts: added H atoms in amorphous In–Ga–Zn oxide (In:Ga:Zn = 2:2:1)", "cell": {"name": "cell 8, site 164", "atoms_with_no_defect": "In28 Ga28 Zn14 O98", "side_Å": 12.98, "film's_density_g/cm³": 5.88}, "charge": "−1", "hydrogen_is": "a hydroxyl", "atoms_within_4_Å_of_the_defect_or_described_below,_by_their_numbers_in_this_cell,_xyz_in_Å": "H 168: 0.00 0.00 0.00; O 146: 0.35 0.91 0.16; O 164: -0.11 -1.38 -1.06; Zn 68: 0.16 1.74 -1.75; O 108: 1.05 -1.29 1.85; Ga 34: 2.40 0.71 0.07; O 77: -1.98 -0.48 1.89; O 137: 2.50 -0.93 -0.83; In 19: 1.34 -2.48 0.15; Zn 69: 0.43 2.02 1.95; In 1: -2.80 0.90 0.24; Zn 63: 1.26 -0.95 -2.50; Ga 53: -0.67 -1.71 2.31; Ga 33: -1.68 -1.73 -1.94; O 140: 2.25 2.03 -1.19; O 98: 2.31 1.37 1.90; O 92: -3.09 -0.73 -1.20; O 138: -1.65 1.48 -2.69; O 119: 1.07 0.87 -3.33; O 148: -0.77 -3.28 1.32; In 2: -1.37 3.43 0.07; Zn 64: 2.26 -0.32 2.97; O 90: 0.51 3.76 1.08; O 103: -0.95 -1.23 -3.66", "about_this_form": ["Its H is bonded as at charge +1, and metals nearby trap the two further electrons. Except in Ga-rich films with no In, such forms nearly always lie over their site's form at +1 in HSE06, even with the Fermi level at the conduction edge."], "atoms": [{"line": "O 1s of atom 146", "is": "a hydroxyl's O", "neighbours_(and_how_many_O_each_metal_has)": "Ga at 2.06 Å (5 O), Zn at 2.09 Å (5 O), Zn at 2.10 Å (4 O); H at 0.992 Å", "from_the_defect_Å": 0.99, "in_the_perfect_film": "Zn at 2.02 Å (4 O), In at 2.11 Å (5 O), Zn at 2.14 Å (5 O), In at 2.19 Å (6 O)", "moved_from_there_Å": 1.65, "initial-state_shift_in_r²SCAN_eV": 0.62, "of_which_the_change_from_the_perfect_film_eV": 0.33, "shift_with_the_hole_eV": {"r²SCAN": 0.97, "LAK": 1.05, "HSE06": 0.93}}, {"line": "In 3d of atom 2", "is": "a metal with a share of the trapped electrons", "neighbours": "O at 2.11, 2.17 and 2.19 Å; nearest metal In at 2.91 Å", "from_the_defect_Å": 3.69, "in_the_perfect_film": "O at 2.07, 2.11, 2.13, 2.19, 2.37 and 2.49 Å; nearest metal Zn at 2.98 Å", "moved_from_there_Å": 0.6, "s_electrons_gained_in_r²SCAN": 0.14, "initial-state_shift_in_r²SCAN_eV": 0.45, "of_which_the_change_from_the_perfect_film_eV": 0.27, "shift_with_the_hole_eV": {"r²SCAN": -0.16, "LAK": -0.18, "HSE06": -0.19}}, {"line": "In 3d of atom 1", "is": "a metal with a share of the trapped electrons", "neighbours": "O at 2.15, 2.17, 2.19 and 2.30 Å; nearest metal In at 2.91 Å", "from_the_defect_Å": 2.95, "in_the_perfect_film": "O at 2.11, 2.12, 2.12, 2.16 and 2.18 Å; nearest metal Ga at 3.04 Å", "moved_from_there_Å": 0.27, "s_electrons_gained_in_r²SCAN": 0.1, "initial-state_shift_in_r²SCAN_eV": 0.37, "of_which_the_change_from_the_perfect_film_eV": 0.25, "shift_with_the_hole_eV": {"r²SCAN": -0.16, "LAK": -0.21, "HSE06": -0.19}}], "other_atoms_within_4_Å": {"columns": "the atom (and its neighbours), its distance from the defect in Å, its initial-state shift in r²SCAN, and the change in that from the perfect film, in eV", "rows": ["O 164 (InGaZn) 1.74 -0.49 0.14", "Zn 68 (5 O) 2.47 0.26 0.21", "O 108 (InGaZn) 2.49 -0.12 -0.05", "Ga 34 (5 O, was 4 O) 2.50 0.10 -0.21", "O 77 (InGa2) 2.78 0.13 -0.06", "O 137 (In2GaZn) 2.80 -0.19 -0.06", "In 19 (6 O) 2.82 -0.09 0.10", "Zn 69 (4 O) 2.84 0.62 0.21", "Zn 63 (4 O) 2.95 0.09 0.10", "Ga 53 (4 O) 2.95 -0.13 0.08", "Ga 33 (4 O) 3.10 -0.10 0.14", "O 140 (In2GaZn) 3.26 -0.47 -0.34", "O 98 (InGaZn2) 3.29 0.67 -0.24", "O 92 (InGa2) 3.39 0.17 -0.05", "O 138 (InGaZn) 3.48 -0.25 -0.04", "O 119 (In2Zn2) 3.61 0.17 0.07", "O 148 (In2GaZn) 3.62 -0.26 -0.09", "Zn 64 (4 O) 3.74 -0.05 -0.04", "O 90 (In2GaZn) 3.95 -0.13 0.14", "O 103 (InGa2) 3.98 0.11 0.16"]}, "initial-state_shifts_in_r²SCAN_of_the_cell's_97_O_other_than_a_hydroxyl's": {"mean_change_from_the_perfect_film_of_the_12_within_4_Å_eV": -0.03, "greatest_eV": {"here": 0.75, "at_the_same_sites_in_the_perfect_film": 0.91}, "number_over_+0.8_eV": {"here": 0, "at_the_same_sites_in_the_perfect_film": 1}}, "rough_addition_to_the_shifts_beside_the_defect_if_it_were_alone,_with_no_background_or_free_carriers,_as_a_point_charge_in_the_film's_calculated_static_permittivity_eV": -0.21, "mean_seconds_for_one_hole_on_16_vCPUs,_with_the_last_two_starting_from_r²SCAN's_orbitals": {"the start in PBEsol": 208, "r²SCAN": 383, "LAK": 444, "HSE06": 2405}, "run_times": ["r²SCAN ground state, with core levels and field gradients, in VASP, 2 runs (168 to 169 atoms): 729 to 837 s each on 16 vCPUs (AMD EPYC).", "single points with a core hole in r²SCAN, then LAK, then HSE06, in VASP, 3 runs (169 atoms): 2,797 to 3,845 s each on 16 vCPUs (AMD EPYC, Intel Xeon).", "LAK ground state, with core levels and field gradients, in VASP (169 atoms): 1,104 s on 16 vCPUs (Intel Xeon).", "HSE06 ground state, with core levels and field gradients, in VASP (169 atoms): 3,742 s on 16 vCPUs (Intel Xeon)."]}